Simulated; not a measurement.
{"material": "amorphous SiO₂/largely crystalline HfO₂ with an oxide layer of 75% Sn and 25% Ca", "family": "dipole layers between amorphous silica and largely crystalline hafnia", "design": {"dopant": "Ca", "codopant": "Sn", "share": 75}, "added_cations_1e14_per_cm2": {"Ca": 1.81, "Sn": 5.44}, "method": "Learned potentials made this structure. NEP89 quenched the two films, and PET-MAD relaxed them, and then, with every mass set to 25 u, melted the middle of the stack at 5000 K, held it at 3200 K for 4.5 ps, cooled it to 1400 K in 9 ps and then to 100 K, and relaxed it. r²SCAN at 500 eV (PAW, Γ point, dipole correction) then relaxed it for up to 12 steps, towards 0.12 eV/Å. Atoms tagged 0 stayed where the potentials put them, and those tagged 2 moved as one body. The undoped stacks' and crystalline oxides' values were calculated beforehand in the DFT code, with the same PAW files. A threshold shift is the vacuum step of a blank, which is the same stack with a layer of HfO₂, less this stack's.", "check_against_measurements": "This method missed its check: for six elements, differences between mean shifts were 0.32 V off, where 0.25 was allowed and predicting no change gives 0.44. That supports a large change's direction, and not its size. The other quantities are unchecked. No measured shift was compared for Ca. No measured shift was compared for Sn.", "limits": "There is no silicon channel, gate metal or fixed charge, and the layer was put at the interface by hand. The potentials have no explicit long-range electrostatics. PET-MAD's energies favour large dipoles more than r²SCAN's do, so it probably exaggerates differences between layers. The slab's free faces can set its gap. The melt's height is fixed by an assumed volume for each oxide, which the added thickness mostly repeats.", "note": "This is one small glass. Its step scatters from glass to glass by 0.6 to 1.2 V, depending on the layer, so only the mean of many is a prediction. A state's shares are as the DFT code divides it among the atoms, and another division would give other shares.", "zero_of_the_shifts": "The blank only adds HfO₂ to HfO₂, which should shift nothing, yet its vacuum step lies 0.26 ± 0.05 V from that of the stack with no layer, for an unknown cause. So the zero of these shifts is unsure by about that much, and those from the blank were mostly more negative than the measured ones. This layer's mean shift is negative from the blank and positive from the stack with no layer, so the calculation doesn't show which way it moves a threshold.", "threshold_shift_of_all_cells_V": {"mean": -0.205, "standard_error": 0.081, "cells": 120, "mean_from_the_stack_with_no_layer": 0.043}, "r2SCAN": {"vacuum_step_hafnia_less_silica_eV": -0.355, "slab_gap_eV": 1.583, "highest_filled_state_shares": {"Si": 0.0, "O": 0.95, "Hf": 0.03, "Ca": 0.0, "Sn": 0.02}, "lowest_empty_state_shares": {"Si": 0.03, "O": 0.55, "Hf": 0.01, "Ca": 0.0, "Sn": 0.41}, "threshold_shift_V": -1.429, "largest_force_left_eV_per_angstrom": 0.467, "dopants": {"Ca": {"effective_coordination_number": 5.09, "oxygen_bond_angstrom": 2.376, "share_of_its_oxygens_on_Si": 0.64, "share_of_its_oxygens_on_Hf": 0.45}, "Sn": {"effective_coordination_number": 4.78, "oxygen_bond_angstrom": 2.02, "share_of_its_oxygens_on_Si": 0.48, "share_of_its_oxygens_on_Hf": 0.48}}, "Si_O_Si_bridges": 38, "oxygens_on_one_Si": 20, "O_O_bonds": 0}, "structure_from_the_learned_potentials": {"cell_angstrom": [10.5, 10.5, 29.0], "elements": "Si Si Si O O Si O Si O O O O O Si O Si O Si O O O Si O O Si O O O O O Si Si Si O Si Si O Si O O O O Si O Si O O O O O Si Si O O O Si Si O O O Si O O Si O O O O O O O O O O Hf O Hf Hf Hf O O Hf O O O O O O Hf Hf O Hf Hf O O Hf Hf O O Hf Hf Hf O O O Hf O Hf O Hf Hf O O O O O Hf O O Hf O O O O O O O O O O Hf O O O O O Hf O O Hf O O O Hf Ca Sn O O O Sn Sn Ca O Sn O O Sn O O O O Sn O O O O", "tags": "0111111110000101010111011111001000110011111001111100000000010000100101112111222211211221122121221212212121112212111211221111212112112221212222211111111111111111111111", "positions_angstrom": [[6.223, 4.49, 6.407], [5.987, 4.454, 9.485], [8.215, 2.512, 10.47], [4.468, 3.467, 12.502], [6.353, 9.645, 13.994], [2.572, 7.01, 12.12], [0.613, 5.088, 9.495], [6.24, 8.693, 15.369], [3.183, 5.573, 11.633], [4.187, 0.811, 5.756], [7.568, 8.087, 5.858], [6.368, 3.982, 7.935], [7.666, 4.291, 5.659], [4.623, 2.047, 13.244], [9.73, 7.758, 7.339], [2.091, 1.415, 11.765], [4.166, 2.169, 7.95], [7.104, 0.615, 13.919], [9.373, 4.705, 7.593], [0.889, 1.564, 12.784], [9.624, 3.618, 14.126], [2.654, 5.059, 16.789], [4.89, 8.663, 6.211], [3.435, 1.017, 12.674], [8.717, 4.083, 12.855], [6.152, 6.03, 9.961], [7.268, 4.519, 13.392], [6.687, 8.949, 10.387], [3.679, 10.112, 8.05], [10.27, 10.38, 7.067], [7.228, 10.234, 9.336], [9.988, 9.17, 8.08], [6.169, 7.696, 6.667], [6.127, 0.39, 8.232], [7.028, 7.39, 9.695], [3.585, 4.028, 11.258], [9.416, 6.224, 5.31], [9.2, 7.764, 5.804], [9.454, 2.991, 9.564], [2.413, 2.877, 11.062], [3.284, 7.834, 13.332], [1.745, 0.143, 10.771], [1.374, 9.119, 10.31], [8.571, 9.499, 8.758], [10.389, 3.931, 8.606], [8.541, 6.958, 9.828], [7.777, 0.971, 10.224], [6.959, 3.505, 10.329], [0.022, 8.447, 10.912], [7.543, 9.119, 16.249], [9.216, 4.729, 5.963], [3.746, 9.859, 6.43], [6.428, 7.874, 8.29], [5.076, 3.48, 5.801], [2.205, 9.547, 5.889], [0.645, 10.102, 5.733], [0.906, 2.618, 6.064], [0.977, 9.071, 8.701], [0.717, 1.18, 5.262], [4.454, 4.124, 9.894], [3.995, 2.358, 6.33], [5.842, 6.102, 6.369], [2.51, 2.918, 5.938], [4.596, 0.791, 8.713], [4.561, 0.715, 10.284], [0.59, 2.769, 7.684], [10.373, 3.712, 5.387], [2.626, 8.136, 10.841], [10.183, 8.895, 5.038], [9.257, 5.273, 11.946], [6.067, 9.076, 18.489], [7.006, 1.142, 17.98], [9.754, 4.618, 22.14], [9.776, 0.17, 18.313], [6.217, 7.494, 19.824], [8.327, 3.128, 19.7], [1.005, 0.483, 22.433], [6.254, 8.391, 23.529], [2.75, 3.144, 23.532], [6.254, 9.865, 22.14], [0.907, 2.882, 19.266], [9.836, 1.703, 19.774], [6.253, 1.892, 21.947], [8.182, 8.37, 19.478], [2.847, 5.757, 18.308], [4.502, 1.848, 23.905], [1.003, 1.853, 23.905], [4.636, 0.666, 20.126], [4.605, 4.675, 18.721], [9.753, 3.146, 23.532], [2.755, 9.868, 22.146], [9.919, 7.227, 19.741], [6.25, 3.143, 23.531], [6.227, 3.438, 18.347], [1.003, 7.101, 23.905], [9.756, 8.395, 23.534], [0.994, 9.501, 17.692], [2.754, 1.895, 21.946], [6.223, 6.04, 18.411], [4.503, 0.481, 22.431], [4.501, 5.729, 22.425], [5.8, 2.32, 16.459], [6.256, 7.141, 21.943], [1.127, 4.77, 16.442], [7.999, 1.848, 23.903], [10.161, 6.112, 16.496], [4.531, 1.002, 17.267], [2.532, 1.936, 19.801], [8.004, 7.098, 23.898], [1.002, 5.734, 22.429], [6.358, 1.901, 19.758], [0.999, 4.295, 23.958], [4.22, 3.172, 19.914], [0.983, 0.689, 20.464], [2.37, 0.475, 18.378], [4.502, 4.289, 23.953], [7.147, 5.444, 15.107], [1.023, 8.517, 19.623], [9.759, 1.897, 21.948], [2.754, 8.393, 23.532], [4.307, 8.435, 20.005], [4.502, 5.955, 20.324], [8.38, 4.945, 16.674], [9.78, 5.65, 18.527], [8.002, 4.29, 23.954], [6.271, 7.173, 14.876], [9.756, 9.868, 22.145], [7.94, 0.655, 20.335], [5.878, 4.23, 15.921], [6.252, 4.615, 22.14], [2.657, 7.237, 19.754], [9.058, 6.499, 14.82], [4.505, 7.096, 23.898], [2.752, 7.144, 21.945], [9.764, 7.147, 21.946], [10.182, 7.927, 17.529], [8.002, 5.73, 22.427], [4.726, 8.936, 15.952], [2.75, 4.617, 22.143], [8.003, 0.479, 22.432], [4.505, 9.538, 23.957], [8.002, 9.54, 23.957], [1.006, 9.543, 23.962], [7.939, 4.801, 18.665], [2.575, 1.489, 16.11], [10.214, 7.948, 13.869], [0.366, 1.322, 15.874], [7.957, 6.018, 20.338], [8.648, 0.43, 13.497], [7.908, 9.853, 18.088], [4.232, 9.875, 18.422], [4.818, 9.714, 11.858], [7.132, 1.512, 15.248], [10.032, 1.684, 14.201], [3.458, 6.064, 15.81], [1.051, 6.077, 20.406], [2.973, 7.969, 15.464], [6.039, 1.304, 12.838], [1.003, 6.64, 12.399], [8.661, 2.682, 12.007], [2.852, 8.375, 17.873], [10.223, 6.423, 10.735], [1.932, 9.662, 15.875], [1.034, 7.224, 15.274], [4.436, 2.095, 14.827], [3.492, 3.688, 17.153]]}, "structure_after_r2SCAN": {"cell_angstrom": [10.5, 10.5, 29.0], "elements": "Si Si Si O O Si O Si O O O O O Si O Si O Si O O O Si O O Si O O O O O Si Si Si O Si Si O Si O O O O Si O Si O O O O O Si Si O O O Si Si O O O Si O O Si O O O O O O O O O O Hf O Hf Hf Hf O O Hf O O O O O O Hf Hf O Hf Hf O O Hf Hf O O Hf Hf Hf O O O Hf O Hf O Hf Hf O O O O O Hf O O Hf O O O O O O O O O O Hf O O O O O Hf O O Hf O O O Hf Ca Sn O O O Sn Sn Ca O Sn O O Sn O O O O Sn O O O O", "tags": "0111111110000101010111011111001000110011111001111100000000010000100101112111222211211221122121221212212121112212111211221111212112112221212222211111111111111111111111", "positions_angstrom": [[6.223, 4.49, 6.407], [5.964, 4.437, 9.48], [8.216, 2.522, 10.445], [4.415, 3.338, 12.61], [6.364, 9.438, 14.0], [2.668, 6.927, 12.082], [0.645, 5.079, 9.484], [6.068, 8.537, 15.402], [3.316, 5.504, 11.643], [4.187, 0.811, 5.756], [7.568, 8.087, 5.858], [6.368, 3.982, 7.935], [7.666, 4.291, 5.659], [4.516, 1.899, 13.348], [9.73, 7.758, 7.339], [2.015, 1.368, 11.799], [4.166, 2.169, 7.95], [7.026, 0.453, 13.997], [9.373, 4.705, 7.593], [0.788, 1.56, 12.78], [9.562, 3.67, 14.121], [2.392, 4.934, 16.842], [4.89, 8.663, 6.211], [3.345, 0.916, 12.674], [8.596, 4.083, 12.893], [6.044, 6.028, 9.946], [7.136, 4.492, 13.329], [6.683, 8.939, 10.394], [3.679, 10.112, 8.05], [10.27, 10.38, 7.067], [7.218, 10.234, 9.333], [9.988, 9.17, 8.08], [6.169, 7.696, 6.667], [6.127, 0.39, 8.232], [6.939, 7.38, 9.706], [3.619, 3.914, 11.316], [9.416, 6.224, 5.31], [9.2, 7.764, 5.804], [9.478, 3.001, 9.569], [2.385, 2.832, 11.102], [3.153, 7.731, 13.375], [1.675, 0.072, 10.818], [1.366, 9.062, 10.317], [8.571, 9.499, 8.758], [10.389, 3.931, 8.606], [8.439, 6.859, 9.827], [7.772, 0.988, 10.216], [7.021, 3.583, 10.325], [0.021, 8.34, 10.95], [7.293, 8.939, 16.378], [9.216, 4.729, 5.963], [3.746, 9.859, 6.43], [6.428, 7.874, 8.29], [5.076, 3.48, 5.801], [2.205, 9.547, 5.889], [0.645, 10.102, 5.733], [0.906, 2.618, 6.064], [0.977, 9.071, 8.701], [0.717, 1.18, 5.262], [4.487, 3.984, 9.951], [3.995, 2.358, 6.33], [5.842, 6.102, 6.369], [2.51, 2.918, 5.938], [4.596, 0.791, 8.713], [4.565, 0.683, 10.281], [0.59, 2.769, 7.684], [10.373, 3.712, 5.387], [2.609, 8.049, 10.816], [10.183, 8.895, 5.038], [9.286, 5.491, 12.185], [5.777, 8.846, 18.606], [6.759, 0.938, 18.076], [9.444, 4.36, 22.236], [9.508, -0.048, 18.37], [5.904, 7.242, 19.934], [7.987, 2.902, 19.802], [0.695, 0.225, 22.529], [5.944, 8.133, 23.626], [2.44, 2.886, 23.628], [5.944, 9.607, 22.237], [0.585, 2.66, 19.375], [9.538, 1.479, 19.893], [5.943, 1.634, 22.044], [7.911, 8.101, 19.553], [2.566, 5.584, 18.365], [4.192, 1.59, 24.001], [0.693, 1.595, 24.002], [4.354, 0.45, 20.235], [4.275, 4.438, 18.809], [9.443, 2.888, 23.629], [2.445, 9.61, 22.243], [9.653, 6.979, 19.908], [5.94, 2.885, 23.628], [5.911, 3.218, 18.396], [0.693, 6.843, 24.002], [9.446, 8.137, 23.63], [0.722, 9.312, 17.834], [2.444, 1.637, 22.043], [5.897, 5.803, 18.491], [4.193, 0.223, 22.528], [4.191, 5.471, 22.522], [5.609, 2.034, 16.578], [5.946, 6.883, 22.039], [0.845, 4.702, 16.501], [7.689, 1.59, 24.0], [9.818, 5.924, 16.714], [4.293, 0.782, 17.376], [2.196, 1.71, 19.938], [7.694, 6.84, 23.995], [0.692, 5.476, 22.526], [6.077, 1.688, 19.874], [0.689, 4.037, 24.055], [3.88, 2.938, 19.969], [0.657, 0.436, 20.541], [2.099, 0.275, 18.475], [4.192, 4.031, 24.05], [6.801, 5.212, 15.159], [0.759, 8.277, 19.688], [9.449, 1.639, 22.045], [2.444, 8.135, 23.628], [4.01, 8.217, 20.132], [4.193, 5.72, 20.401], [8.03, 4.861, 16.738], [9.454, 5.412, 18.645], [7.692, 4.032, 24.051], [6.031, 6.989, 14.98], [9.446, 9.61, 22.242], [7.633, 0.394, 20.39], [5.622, 3.912, 15.837], [5.942, 4.357, 22.236], [2.387, 7.003, 19.88], [8.774, 6.327, 14.872], [4.195, 6.838, 23.995], [2.442, 6.887, 22.042], [9.454, 6.889, 22.042], [9.98, 7.697, 17.578], [7.692, 5.472, 22.524], [4.535, 8.89, 15.841], [2.44, 4.359, 22.24], [7.693, 0.221, 22.529], [4.195, 9.28, 24.053], [7.692, 9.282, 24.054], [0.696, 9.285, 24.058], [7.599, 4.582, 18.78], [2.38, 1.287, 16.221], [10.275, 6.576, 13.693], [0.202, 1.425, 15.905], [7.624, 5.762, 20.423], [8.554, 0.446, 13.475], [7.62, 9.639, 18.249], [3.962, 9.694, 18.61], [4.814, 9.715, 11.891], [6.996, 1.285, 15.356], [9.934, 1.675, 14.216], [3.18, 5.954, 15.853], [0.766, 5.838, 20.48], [2.806, 7.899, 15.629], [5.93, 1.15, 12.933], [1.088, 6.375, 12.205], [8.711, 2.772, 11.959], [2.654, 8.19, 17.895], [10.163, 6.398, 10.558], [1.611, 9.477, 15.964], [0.834, 7.022, 15.205], [4.258, 1.822, 14.908], [3.214, 3.555, 17.145]]}, "run_times": ["melt and quench of 2 cells with the learned potential PET-MAD, 64 runs (166 atoms): 2,030 to 5,473 s each on 4 vCPUs (AMD EPYC, Intel Xeon).", "r²SCAN relaxation, 126 runs (166 atoms): 122 to 878 s each on 16 vCPUs (AMD EPYC, Intel Xeon).", "HSE06 single point, 4 runs (166 atoms): 543 to 712 s each on 16 vCPUs (AMD EPYC, Intel Xeon)."]}